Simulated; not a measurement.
{"formula": "BaCuPu2N4", "space_group": "Cmcm", "property": "plasma frequency and Fermi velocity", "method": {"name": "r²SCAN", "program": "The DFT code and BoltzTraP2 26.3.1", "known_error": "In our tests on 28 metals, its plasma frequencies missed the measured ones by 13% in the median and were mostly too high, most of all in the magnets Fe and FeSn, at 1.7 and 2.6 times the measured."}, "notes": ["BoltzTraP2 interpolated the bands from 1085 irreducible k-points. The sums over the Fermi surface are at 300 K, without spin–orbit coupling. The plasma frequency is Drude's, unscreened. All electrons are taken to have one mean free path λ, which isn't calculated. Correlations that make electrons heavier are left out.", "In reality an actinide's 5f bands are much changed by spin–orbit coupling and by correlation, which are left out, so these figures are only a rough guide wherever those bands reach the Fermi level.", "These are the figures of the magnetic order that is given, and can change much with that order.", "The remaining notes are on the crystal's structure and ground state.", "A partly filled 5f shell has several states in r²SCAN, and a calculation can end in one that is up to 0.1 eV per atom above the lowest, with another gap and another ranking of the magnetic orders. In our tests, r²SCAN's volumes for metals with moments on plutonium ran from 6% too small to 10% too large.", "The ground state's moments on plutonium are the spins alone, without the orbital moments that spin–orbit coupling brings. The real moments on plutonium, and their order, may be quite different, and in many such metals they vanish.", "DFT can miss strong correlation in the 5f bands of plutonium, so the real states at the Fermi level may be quite different.", "r²SCAN can give a metal moments that are too large, or that the real one lacks, and can choose the wrong order."], "caution": "Some of these results are doubtful; see the notes after them.", "structure": {"cell": {"a": 3.56, "b": 11.803, "c": 11.585}, "sites": [["Ba", "4c", 0, 0.097, 0.25], ["Cu", "4c", 0, 0.8277, 0.25], ["Pu", "8f", 0, 0.3662, 0.0562], ["N", "4a", 0, 0, 0], ["N", "4c", 0, 0.4162, 0.25], ["N", "8f", 0, 0.2528, 0.5996]], "relaxed_in": "r²SCAN", "starting_structure": "a calculated one from the Alexandria database"}, "values": {"plasma_frequency_eV": 0.97, "rms_fermi_velocity_1e5_m_per_s": 1.91, "resistivity_times_mean_free_path_1e-16_ohm_m2": 108, "lowest_plasma_frequency_eV": 0.55, "highest_plasma_frequency_eV": 1.21, "resistivity_times_mean_free_path_along_best_axis_1e-16_ohm_m2": 67.1, "resistivity_times_mean_free_path_along_worst_axis_1e-16_ohm_m2": 270, "spin_polarisation_of_current_percent": 100}, "ground_state": {"method": "r²SCAN", "program": "dft", "energy_above_hull_meV_per_atom": 0, "magnetic_order": "ferromagnetic"}, "notes_on_the_results": {"notes": ["The plasma frequency is 1.21 eV along c, 1.03 along a and 0.55 along b, with a root mean square of 0.97.", "The resistivity times λ is 67.1 × 10⁻¹⁶ Ω m² along c, 108 along a and 270 along b, with a harmonic mean of 108.", "The mean plasma frequency is 0.97 eV for the majority spin and 0.00 eV for the minority spin, which add in squares. In these sums the two spins have 0.15 and 0.00 states per eV and atom. With one relaxation time, the current's spin polarisation is 100%, in favour of the majority spin.", "In this method it has few carriers, whose number rests on a slight overlap of the bands, so these figures are only rough.", "The remaining notes are on the crystal's structure and ground state.", "The ground state's bands, in r²SCAN, touch or overlap only slightly, and that functional can close a real gap.", "Spin–orbit coupling takes the ground state's density of states at the Fermi level from 0.18 to 0.29 per eV per atom."]}, "run_times": {"this_property": ["r²SCAN single point with band energies, 10 runs (16 atoms, 450 k-points, spin-polarised): from 6.2 min (bands at 361 k-points) to 16 min (bands at 210 k-points) on 16 vCPUs, summing to 1.8 h.", "BoltzTraP2, band interpolation and Boltzmann transport, 4 runs (16 atoms, 12 bands): from 3 s (68 irreducible k-points) to 10 s (1,085 irreducible k-points) on 4 vCPUs, summing to 23 s.", "Together these used 29 vCPU-hours."]}}